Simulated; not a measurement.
{"formula": "RbY(NH2)4", "space_group": "C2/c", "property": "spin–orbit splittings at the band edges", "method": {"name": "r²SCAN with spin–orbit coupling", "program": "dft", "known_error": "In our tests on 11 semiconductors with no atom heavier than tellurium, r²SCAN's split-off energies were typically 5% under the measured ones (in Carrier and Wei, arXiv:cond-mat/0403409), while its gaps are usually too narrow, and its spin splittings have had only one test against measurement (Sakano et al., arXiv:1205.3005)."}, "notes": ["The bands, and so the gap, were made self-consistent with spin–orbit coupling, with no atom moved.", "The crystal has an inversion, which with time reversal keeps every level twofold, so no band's spins are split.", "Coordinates of k are in the reciprocal axes of the conventional cell.", "The remaining notes are on the crystal's structure and ground state.", "The gap in r²SCAN is typically 20 to 30% too narrow, by our tests."], "values": {"r²SCAN_gap_without_the_coupling_eV": 3.16, "r²SCAN_gap_with_the_coupling_eV": 3.16, "valence_top_at": "near k = (0.25, 0.03, 0.14)", "conduction_bottom_at": "Γ", "valence_spin_splitting_meV": 0, "valence_spin_splitting_coefficient_α_eV_Å": 0, "conduction_spin_splitting_meV": 0, "conduction_spin_splitting_coefficient_α_eV_Å": 0}, "structure": {"cell": {"a": 7.267, "b": 17.174, "c": 5.855, "beta": 116.71}, "sites": [["Rb", "4e", 0, 0.1928, 0.25], ["Y", "4e", 0, 0.4345, 0.25], ["N", "8f", 0.207, 0.3395, 0.1873], ["N", "8f", 0.2044, 0.4569, 0.697], ["H", "8f", 0.1507, 0.0206, 0.2328], ["H", "8f", 0.15, 0.1438, 0.7852], ["H", "8f", 0.1511, 0.3104, 0.0175], ["H", "8f", 0.2068, 0.4209, 0.8372]], "relaxed_in": "r²SCAN", "starting_structure": "a guess, made by putting other elements into another crystal's structure, and relaxing or resizing it with learned potentials"}, "ground_state": {"method": "r²SCAN", "program": "dft", "energy_above_hull_meV_per_atom": 0, "magnetic_order": "none"}, "notes_on_the_results": {"notes": ["Without the coupling, neither edge is a threefold level that lies clear of the other bands, so no split-off energy is given."]}, "run_times": {"this_property": ["r²SCAN+SOC single point with band energies (28 atoms, 32 k-points, with a search for the band edges over many further k-points): 15 s on 16 vCPUs (AMD EPYC)."]}}